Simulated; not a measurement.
{"formula": "Nb3Ge", "space_group": "Pm-3n", "property": "relaxed structure and ground state", "method": {"name": "RPBE", "program": "dft", "in_general": "The crystal is relaxed with density functional theory in a plane-wave PAW code, using RPBE, a GGA functional, with spin. DFT starts from a learned potential's guess (PET-MAD or PET-OMat) where that lies near the starting structure, and from the starting structure too where the guess goes far. A few collinear magnetic orders are tried wherever a moment survives, and the relaxation keeps the starting symmetry unless such an order lowers it. All this is at 0 K, for perfectly ordered crystals, without zero-point energy, spin–orbit coupling, a Hubbard U or long-range dispersion forces."}, "structure": {"cell": {"a": 5.193}, "sites": [["Nb", "6c", 0.25, 0, 0.5], ["Ge", "2a", 0, 0, 0]], "relaxed_in": "RPBE", "starting_structure": "a calculated one from the Materials Project", "before_relaxation": {"space_group": "Pm-3n", "cell": {"a": 5.172}, "sites": [["Nb", "6c", 0.25, 0, 0.5], ["Ge", "2a", 0, 0, 0]]}}, "values": {"volume_Å3_per_atom": 17.5, "density_g_per_cm3": 8.33, "formation_energy_eV_per_atom": -0.275, "band_gap_eV": 0.0, "magnetic_order": "none"}, "notes_on_the_results": {"notes": ["Relaxed Nb₃Ge: space group Pm-3n, 8 atoms in the primitive cell, 17.50 Å³ per atom, 8.33 g/cm³", "Neighbours: Nb has 10 Nb (2 at 2.60 and 8 at 3.18 Å) and 4 Ge at 2.90 Å. Ge has 12 Nb at 2.90 Å [icosahedron].", "Formation energy: −0.275 eV per atom, from bcc Nb (space group Im-3m) and Ge (space group Fd-3m).", "Magnetism: no moments. No lower state came from starting with parallel or opposed spins.", "Band gap (RPBE): none, so it is a metal. The density of states at the Fermi level, averaged over about 0.1 eV, is 1.78 per eV per atom."]}, "run_times": {"this_calculation": ["RPBE single point, 11 runs: from 6 s (8 atoms, 256 k-points, light settings) to 25 s (16 atoms, 128 k-points, spin-polarised, light settings) on 4 vCPUs (Intel Xeon), summing to 2.3 min.", "RPBE relaxation (8 atoms, 7×7×7 k-mesh, 5 steps): 9 s on 4 vCPUs (Intel Xeon).", "RPBE single point with band energies, 2 runs (8 atoms, 500 k-points, bands at 78 k-points): 9 to 10 s each on 4 vCPUs (Intel Xeon).", "Together these used 11 vCPU-minutes."]}}